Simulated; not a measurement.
{"formula": "CaPtIn2", "space_group": "Cmcm", "property": "electron–phonon coupling and superconductivity", "method": {"name": "Harmonic phonons and their coupling to the electrons by linear response in r²SCAN, without spin–orbit coupling, and then the isotropic Eliashberg equations, with an assumed μ* of 0.13, the conventional value (arXiv:cond-mat/9604124), which we take at the phonons' root mean square energy", "program": "dft", "known_error": "In our tests on 39 superconductors it gave 0.3 to 5.5 times the measured transition temperature, and typically 1.3 times, on 20 its λ was typically 1.5 times the value inferred from experiment, and a few metals that hardly superconduct, or don't, got transitions of up to 12 K."}, "notes": ["The mesh of phonons stands for a supercell 13 Å wide. The electrons' smearing of 0.4 eV, with which the phonons were calculated, can hide a weak charge-density wave. For the sums over the Fermi surface, the phonons and their coupling were interpolated onto a much denser mesh.", "With an eighth of the points on the mesh for the Fermi surface, λ comes out within 1%. The full mesh's density of states is within 3% of the converged one. The phonons' own mesh wasn't refined. At q = (0, 0, 0.5), q = (0, 1, 0.5) and q = (0.5, 0.5, 0) in the reciprocal axes of the cell that is given, where a distortion would double the primitive cell, the phonons are merely interpolated, so an instability there could be missed.", "Spin–orbit coupling is left out, which may matter with Pt.", "A transition temperature of zero means that none was found down to 0.1 K."], "values": {"electron_phonon_coupling_lambda": 0.31, "lambda_by_the_element_that_moves": {"Ca": 0.05, "Pt": 0.1, "In": 0.16}, "three_lowest_branches_share_of_lambda_percent": 27, "most_strongly_coupled_share_of_the_zone_that_gives_half_of_lambda_percent": 45, "superconducting_temperature_K": 0.0, "superconducting_temperature_at_other_mu_star_K": {"0.10": 0, "0.16": 0}, "superconducting_temperature_anisotropic_K": 0.0, "sommerfeld_coefficient_with_phonon_enhancement_mJ_per_K2_per_mol_of_formula_units": 4.9, "states_of_both_spins_at_fermi_level_per_eV_per_atom": 0.39, "plasma_energy_eV": 4.9, "root_mean_square_fermi_speed_1e6_m_per_s": 0.73, "coupling_weighted_logarithmic_mean_phonon_energy_meV": 11, "coupling_weighted_root_mean_square_phonon_energy_meV": 13, "lambda_times_mean_square_phonon_energy_meV2": 54, "phonon_energy_below_which_half_of_lambda_lies_meV": 12, "highest_phonon_energy_meV": 25}, "structure": {"cell": {"a": 4.425, "b": 10.468, "c": 7.831}, "sites": [["Ca", "4c", 0, 0.0669, 0.25], ["Pt", "4c", 0, 0.783, 0.25], ["In", "8f", 0, 0.3554, 0.0521]], "relaxed_in": "r²SCAN", "starting_structure": "a calculated one from the Materials Project"}, "ground_state": {"method": "r²SCAN", "program": "dft", "energy_above_hull_meV_per_atom": 0, "magnetic_order": "none"}, "run_times": {"this_property": ["r²SCAN single point, 2 runs (8 atoms): 7 s (75 k-points) and 20 s (540 k-points) on 4 vCPUs (AMD EPYC).", "r²SCAN relaxation, 2 runs (8 atoms, 4 steps): 9 s (240 k-points) and 13 s (540 k-points) on 16 vCPUs (AMD EPYC).", "r²SCAN DFPT electron–phonon coupling with its ground state, Boltzmann resistivity and Eliashberg equations (8 atoms, 324 k-points, 12-point q-mesh, 6,144-point fine k- and q-mesh): 52 min on 60 vCPUs (Intel Xeon).", "Together these used 52 vCPU-hours."]}}